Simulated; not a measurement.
{"property": "hyperfine couplings of a paramagnetic defect, as ESR and ENDOR would see them", "host": "α-Al₂O₃", "formula": "Al2O3", "defect": "Mo on a site of Al", "symbol": "Mo_Al", "charge": 1, "spin_S": "1", "method": "Every coupling is calculated by DFT, and not measured, in the plane-wave PAW program VASP 6.6.1 (a patched build), with the tensors as in Szász, Hornos, Marsman and Gali (Phys. Rev. B 88, 075202). Each is under its method's name: the screened hybrid HSE06; DD-PBE0, an unscreened hybrid with a share of 1/ε∞ = 0.322 of exact exchange (with ε∞ from r²SCAN in our DFT code); the meta-GGA r²SCAN; or the GGA PBEsol. With less exact exchange a trapped carrier tends to spread further. The cell has 190 sites, on r²SCAN's lattice from our DFT code, with the Γ point alone, a cutoff of 400 eV and the PAW files Al_GW, Mo_sv_GW and O. The starting structure and the spin came from an earlier search over sites, shapes and spins, in r²SCAN and HSE06 in our DFT code. HSE06 relaxed it at that spin, aiming at forces under 0.05 eV/Å. Each method was then made self-consistent at that one structure and spin, from HSE06's orbitals. The contact term includes VASP's perturbative term for the core's polarisation at Mo and O, which VASP finds with a GGA's potential in every method. It leaves out the frozen core's polarisation at Al. No zero-field splitting is given, since this method can't give one for spins on heavier atoms or on separate anions. The calculation is scalar-relativistic, with no spin–orbit coupling, and so has no g shift and no orbital term. It has no vibrations either. Nuclear spins, moments and abundances are from EasySpin's table, after Stone (IAEA INDC(NDS)-0658 and 0650).", "lab_check": "For transition-metal guests' own nuclei, the method missed its check against 28 measured couplings: HSE06's median error in a coupling's size was 39%, with 8 within 30%. DD-PBE0's was 39%, r²SCAN's 51% and PBEsol's 48%. Even the 16 d³ and d⁵ ions of V to Fe, which have little orbital moment, were all too small in size in HSE06, by 30 to 57%. The 5 d⁷ and d⁸ ions of Co, Ni and Cu, whose orbital term is left out, were all too large, by 15 to 216%. For nuclei other than transition-metal guests' own, the method passed its check against 73 measured couplings of 45 centres: HSE06's median error in a coupling's size was 7%, with 65 within 30%. DD-PBE0's was 7%, r²SCAN's 10% and PBEsol's 19%. HSE06's median error in 16 measured quadrupole couplings' sizes was 8%, and 58 of 71 centres had the point group of their source's model. Signs weren't checked, and many of the measured values were read from abstracts or from others' tables. Another 8 measured centres have no finished calculation.", "known_error": "In tests in HSE06 on a few centres, the largest coupling of the atom with the most spin changed by up to 7% in a cell twice as large (5 centres, in SiC, AlN, Si₃N₄ and HfO₂), by up to 3% with a higher cutoff and finer grids (9 centres), and by under 1% when relaxed further (10). In the first two of those tests, weaker couplings changed by up to 11% and 6%. All of those were at the Γ point. For five more centres in smaller cells of InGaZnO₄, In₂O₃ and ZnO, three of them at a mean-value point, the higher cutoff and finer grids changed none by over 4%. In narrower gaps the spin reaches further, and the errors are larger: for Se⁺ in Si, in PBEsol, 512 sites on a mesh changed the nearest Si's coupling by about 20%, and a weaker one by over a factor of two. Each PAW file was tested on a few small radicals or free ions, against all-electron X2C in PySCF in the same functional, with the coupling's operator by our own code. Each isotope below has VASP's error in a for the worst test with s-like spin, and for the worst with pure p or d spin, whose a comes from polarisation alone, where there was such a test. Those errors are percentages of the all-electron HSE06 value, and a positive one lies on the side away from zero. With p or d spin, much of r²SCAN's and PBEsol's difference from HSE06 in a is this error in the core's treatment, so b and the atoms' spins compare the functionals more fairly. The field gradients weren't tested in that way. Quadrupole couplings of B, Zn, Ga, Ge and In may be somewhat off. Searching 47 defects again, with three times the random moves, found a state that was over 0.1 eV lower at 5 of their 154 stable charges (3%), all in oxides.", "definitions": "Couplings are for H = S·A·I, with the state's whole spin S, and include the sign of the isotope's magnetic moment. The isotropic part a is the contact term. The axial part b is half of the dipolar principal value of largest size, so an axial tensor has a + 2b along its axis and a − b across it. At g = 2, 28.0 MHz splits a line by 1 mT. Vzz is the electric field gradient's principal value of largest size, and η is |Vxx − Vyy|/|Vzz|. In the methods other than HSE06, b and Vzz are from the principal values whose axes lie nearest to HSE06's. An atom's spin is the net spin, in electrons, of all the space that is nearer to it than to any other atom, so a vacancy's is shared among its neighbours. The parts by angular momentum are those within its PAW sphere, which misses much of a diffuse orbital and can take in some of a neighbour's. Places are in Å from the defect's middle. They and the axes are in the Cartesian frame of the primitive cell below. A small v is a vacancy.", "notes": ["Spin lies in the d shell of Mo. Except in high-spin d⁵ and octahedral d³, the missing orbital term can change its couplings by up to a factor of three, or even their sign.", "The quadrupole coupling of Al may be somewhat too small, through its PAW file."], "structure_in_HSE06": {"in_words": "One Mo lies on a 6-fold site of Al, with 6 O at 1.94 to 2.05 Å.", "atoms_as_element_x_y_z_spin": ["Mo 0.00 0.00 0.00 1.58", "O -0.80 1.54 0.87 0.07", "O 1.74 -0.12 0.87 0.07", "O -0.98 -1.49 0.88 0.09", "O -1.49 -0.04 -1.37 0.03", "O 0.77 -1.30 -1.38 0.04", "O 0.73 1.31 -1.39 0.05"]}, "spin_on_all_atoms_by_element": {"HSE06": {"Al": 0.04, "Mo": 1.58, "O": 0.38}, "DD-PBE0": {"Al": 0.04, "Mo": 1.59, "O": 0.37}, "r²SCAN": {"Al": 0.04, "Mo": 1.56, "O": 0.4}, "PBEsol": {"Al": 0.06, "Mo": 1.5, "O": 0.45}}, "isotopes": {"⁹⁵Mo": {"I": "5/2", "γ/2π_MHz/T": -2.788, "Q_barn": -0.022, "natural_abundance_percent": 15.92, "tests_on_radicals": {"with pure d spin": {"all_electron_a_in_HSE06_MHz": 182, "VASP's_error_percent": {"HSE06": -7, "r²SCAN": -14, "PBEsol": -7}}}}, "²⁷Al": {"I": "5/2", "γ/2π_MHz/T": 11.103, "Q_barn": 0.1466, "natural_abundance_percent": 100.0, "tests_on_radicals": {"with s-like spin": {"all_electron_a_in_HSE06_MHz": 640, "VASP's_error_percent": {"HSE06": -1, "r²SCAN": -5, "PBEsol": 0}}, "with pure p spin": {"all_electron_a_in_HSE06_MHz": -118, "VASP's_error_percent": {"HSE06": 4, "r²SCAN": 11, "PBEsol": -4}}, "VASP's_error_in_b_in_HSE06_percent": 0}}, "¹⁷O": {"I": "5/2", "γ/2π_MHz/T": -5.774, "Q_barn": -0.0256, "natural_abundance_percent": 0.038, "tests_on_radicals": {"with s-like spin": {"all_electron_a_in_HSE06_MHz": -275, "VASP's_error_percent": {"HSE06": 3, "r²SCAN": 15, "PBEsol": 6}}, "with pure p spin": {"all_electron_a_in_HSE06_MHz": -58.8, "VASP's_error_percent": {"HSE06": 5, "r²SCAN": 69, "PBEsol": 19}}, "VASP's_error_in_b_in_HSE06_percent": 2}}}, "about_the_shells": "No symmetry was imposed on the runs. The approximate point group has those of the crystal's operations that keep the nearby atoms within 0.07 Å (0.2 Å in a flexible network, if its bonds match), and the main spins and their couplings within 15%, in HSE06 or on a mesh if one was run. Spins and tensors are averaged over it, since the supercell and its k-point often have less symmetry than the defect. Where they split like nuclei by more than that, the group found is too low. A shell is the nuclei of one element that lie about as far from the defect's middle and whose principal values match within about 5% of the largest, by symmetry or by chance. Its values are their mean, and its place, neighbours and axis are those of one of them. Only the defect's own atoms, those with the most spin and the most strongly coupled are given, and none that lies nearly as close to the defect's image in the next cell. The values are for one frozen structure, whose spin can be gathered on fewer atoms than ESR finds. A real centre that hops or tunnels between like distortions shows their average, and one on another of the host's sites may differ.", "approximate_point_group": "C1", "shells": [{"nucleus": "⁹⁵Mo", "count": 1, "role": "the defect's own and the one with the most spin in HSE06", "place_Å": "0.00 0.00 0.00", "neighbours": "6 O at 1.94 to 2.05 Å", "spin_on_each_atom": {"HSE06": 1.577, "DD-PBE0": 1.591, "r²SCAN": 1.56, "PBEsol": 1.498}, "spin_in_its_sphere_in_HSE06": {"s": 0.006, "d": 1.474, "f": 0.002}, "isotropic_a_MHz": {"HSE06": 89.8, "DD-PBE0": 99.3, "r²SCAN": 84.6, "PBEsol": 64.0}, "core's_part_of_a_in_HSE06_MHz": 18.0, "axial_b_MHz": {"HSE06": -13.5, "DD-PBE0": -13.5, "r²SCAN": -12.3, "PBEsol": -13.0}, "principal_values_in_HSE06_MHz": [116, 90.4, 62.9], "quadrupole_coupling_eQVzz/h_MHz": {"HSE06": -9.08, "DD-PBE0": -9.09, "r²SCAN": -8.57, "PBEsol": -9.01}, "η_in_HSE06": 0.56}, {"nucleus": "²⁷Al", "count": 1, "place_Å": "-2.45 1.36 1.72", "from_the_nearest_atom_with_the_most_spin_Å": 3.28, "neighbours": "6 O at 1.85 to 1.97 Å", "spin_on_each_atom": {"HSE06": 0.005, "DD-PBE0": 0.005, "r²SCAN": 0.006, "PBEsol": 0.007}, "spin_in_its_sphere_in_HSE06": {"s": 0.002, "p": 0.003, "d": 0.001}, "isotropic_a_MHz": {"HSE06": 9.68, "DD-PBE0": 9.15, "r²SCAN": 10.6, "PBEsol": 12.5}, "axial_b_MHz": {"HSE06": 0.98, "DD-PBE0": 0.96, "r²SCAN": 1.0, "PBEsol": 1.05}, "principal_values_in_HSE06_MHz": [11.6, 8.82, 8.58], "axis_of_b_in_HSE06": "0.84 -0.15 -0.52", "quadrupole_coupling_eQVzz/h_MHz": {"HSE06": 1.78, "DD-PBE0": 1.81, "r²SCAN": 1.7, "PBEsol": 1.7}, "η_in_HSE06": 0.07}, {"nucleus": "²⁷Al", "count": 1, "place_Å": "0.01 -2.81 1.71", "from_the_nearest_atom_with_the_most_spin_Å": 3.29, "neighbours": "6 O at 1.85 to 1.97 Å", "spin_on_each_atom": {"HSE06": 0.004, "DD-PBE0": 0.004, "r²SCAN": 0.005, "PBEsol": 0.006}, "spin_in_its_sphere_in_HSE06": {"s": 0.002, "p": 0.002, "d": 0.001}, "isotropic_a_MHz": {"HSE06": 7.63, "DD-PBE0": 7.18, "r²SCAN": 8.33, "PBEsol": 10.0}, "axial_b_MHz": {"HSE06": 0.88, "DD-PBE0": 0.86, "r²SCAN": 0.89, "PBEsol": 0.94}, "principal_values_in_HSE06_MHz": [9.38, 6.86, 6.65], "axis_of_b_in_HSE06": "-0.28 0.80 -0.53", "quadrupole_coupling_eQVzz/h_MHz": {"HSE06": 2.14, "DD-PBE0": 2.16, "r²SCAN": 2.04, "PBEsol": 2.04}, "η_in_HSE06": 0.35}, {"nucleus": "²⁷Al", "count": 1, "place_Å": "2.41 1.40 1.71", "from_the_nearest_atom_with_the_most_spin_Å": 3.27, "neighbours": "6 O at 1.85 to 1.97 Å", "spin_on_each_atom": {"HSE06": 0.004, "DD-PBE0": 0.004, "r²SCAN": 0.004, "PBEsol": 0.005}, "spin_in_its_sphere_in_HSE06": {"s": 0.001, "p": 0.002, "d": 0.001}, "isotropic_a_MHz": {"HSE06": 6.67, "DD-PBE0": 6.25, "r²SCAN": 7.31, "PBEsol": 9.01}, "axial_b_MHz": {"HSE06": 0.81, "DD-PBE0": 0.8, "r²SCAN": 0.81, "PBEsol": 0.87}, "principal_values_in_HSE06_MHz": [8.28, 5.97, 5.76], "axis_of_b_in_HSE06": "0.56 0.58 0.58", "quadrupole_coupling_eQVzz/h_MHz": {"HSE06": 1.56, "DD-PBE0": 1.59, "r²SCAN": 1.48, "PBEsol": 1.48}, "η_in_HSE06": 0.51}, {"nucleus": "²⁷Al", "count": 2, "place_Å": "2.40 -1.40 2.18", "from_the_nearest_atom_with_the_most_spin_Å": 3.54, "neighbours": "6 O at 1.83 to 1.99 Å", "spin_on_each_atom": {"HSE06": 0.004, "DD-PBE0": 0.004, "r²SCAN": 0.004, "PBEsol": 0.005}, "spin_in_its_sphere_in_HSE06": {"s": 0.001, "p": 0.002, "d": 0.001}, "isotropic_a_MHz": {"HSE06": 6.08, "DD-PBE0": 5.64, "r²SCAN": 6.75, "PBEsol": 8.33}, "axial_b_MHz": {"HSE06": 0.82, "DD-PBE0": 0.8, "r²SCAN": 0.84, "PBEsol": 0.9}, "principal_values_in_HSE06_MHz": [7.72, 5.3, 5.21], "axis_of_b_in_HSE06": "0.57 -0.51 0.65", "quadrupole_coupling_eQVzz/h_MHz": {"HSE06": 2.8, "DD-PBE0": 2.84, "r²SCAN": 2.66, "PBEsol": 2.65}, "η_in_HSE06": 0.85}, {"nucleus": "²⁷Al", "count": 1, "place_Å": "-2.44 -1.43 -0.48", "from_the_nearest_atom_with_the_most_spin_Å": 2.87, "neighbours": "6 O at 1.82 to 2.01 Å", "spin_on_each_atom": {"HSE06": 0.003, "DD-PBE0": 0.002, "r²SCAN": 0.003, "PBEsol": 0.005}, "spin_in_its_sphere_in_HSE06": {"s": 0.001}, "isotropic_a_MHz": {"HSE06": 6.03, "DD-PBE0": 5.63, "r²SCAN": 6.46, "PBEsol": 8.16}, "axial_b_MHz": {"HSE06": 0.81, "DD-PBE0": 0.81, "r²SCAN": 0.78, "PBEsol": 0.83}, "principal_values_in_HSE06_MHz": [7.64, 5.28, 5.15], "axis_of_b_in_HSE06": "0.86 0.49 0.17", "quadrupole_coupling_eQVzz/h_MHz": {"HSE06": -2.7, "DD-PBE0": -2.73, "r²SCAN": -2.57, "PBEsol": -2.59}, "η_in_HSE06": 0.29}, {"nucleus": "²⁷Al", "count": 2, "place_Å": "-0.01 -2.79 -2.20", "from_the_nearest_atom_with_the_most_spin_Å": 3.55, "neighbours": "6 O at 1.85 to 1.98 Å", "spin_on_each_atom": {"HSE06": 0.003, "DD-PBE0": 0.003, "r²SCAN": 0.004, "PBEsol": 0.004}, "spin_in_its_sphere_in_HSE06": {"s": 0.001, "p": 0.002, "d": 0.001}, "isotropic_a_MHz": {"HSE06": 5.21, "DD-PBE0": 4.86, "r²SCAN": 5.91, "PBEsol": 7.05}, "axial_b_MHz": {"HSE06": 0.72, "DD-PBE0": 0.71, "r²SCAN": 0.74, "PBEsol": 0.77}, "principal_values_in_HSE06_MHz": [6.65, 4.54, 4.44], "axis_of_b_in_HSE06": "0.17 0.77 0.61", "quadrupole_coupling_eQVzz/h_MHz": {"HSE06": 1.53, "DD-PBE0": 1.55, "r²SCAN": 1.44, "PBEsol": 1.43}, "η_in_HSE06": 0.59}, {"nucleus": "¹⁷O", "count": 1, "place_Å": "-0.98 -1.49 0.88", "from_the_nearest_atom_with_the_most_spin_Å": 1.99, "neighbours": "3 Al at 1.85 to 2.01 Å and 1 Mo at 1.99 Å", "spin_on_each_atom": {"HSE06": 0.093, "DD-PBE0": 0.091, "r²SCAN": 0.098, "PBEsol": 0.104}, "spin_in_its_sphere_in_HSE06": {"p": 0.04}, "isotropic_a_MHz": {"HSE06": -0.47, "DD-PBE0": -0.75, "r²SCAN": -4.95, "PBEsol": 0.9}, "core's_part_of_a_in_HSE06_MHz": 3.79, "axial_b_MHz": {"HSE06": 3.28, "DD-PBE0": 3.24, "r²SCAN": 3.08, "PBEsol": 3.33}, "principal_values_in_HSE06_MHz": [6.08, -4.11, -3.39], "axis_of_b_in_HSE06": "0.59 0.77 -0.24", "quadrupole_coupling_eQVzz/h_MHz": {"HSE06": 2.15, "DD-PBE0": 2.17, "r²SCAN": 2.02, "PBEsol": 1.91}, "η_in_HSE06": 0.77}], "agreement_between_methods": {"about": "Each is against HSE06. The overlap is 1 − Σ|s − s′|/Σ(|s| + |s′|) over all atoms, and is 1 where their spins are the same. The counts and the mean are over the shells above that have a principal value of 5 MHz or more in HSE06, and the mean is of the changes' sizes, in the principal value whose axis lies nearest to that of HSE06's largest.", "DD-PBE0": {"overlap_of_the_atoms'_spins": 0.99, "shells_with_the_same_sign_of_a": "8 of 8", "same_strongest_shell": true, "mean_change_in_the_largest_principal_value_percent": 6}, "r²SCAN": {"overlap_of_the_atoms'_spins": 0.99, "shells_with_the_same_sign_of_a": "8 of 8", "same_strongest_shell": true, "mean_change_in_the_largest_principal_value_percent": 17}, "PBEsol": {"overlap_of_the_atoms'_spins": 0.96, "shells_with_the_same_sign_of_a": "7 of 8", "same_strongest_shell": true, "mean_change_in_the_largest_principal_value_percent": 27}}, "host_crystal": {"space_group": "R-3c", "primitive_cell_Å": ["-4.7596 0.0000 0.0000", "2.3798 -4.1219 0.0000", "-2.3798 1.3740 4.3321"], "supercell_matrix": [[-2, -3, -1], [0, 2, -1], [3, 0, -1]], "nearest_image_Å": 12.7}, "run_times": ["a rough start in PBEsol or PBEsol+U, an HSE06 relaxation, and the couplings in HSE06 and then in the three other methods, in VASP (190 atoms): 10,289 s on 16 vCPUs (AMD EPYC)."]}